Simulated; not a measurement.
{"formula": "BaLaCuO2(BO3)", "space_group": "P4bm", "property": "surface energy and band edges", "of": {"face": "(0 0 1)", "terminations": ["half a plane of Ba, with Cu at 2.00 Å beneath it as cut", "half a plane of Ba, with O at 0.38 Å beneath it as cut"]}, "method": {"name": "r²SCAN on a slab", "program": "dft"}, "notes": ["The cut leaves half of one plane on each side, and a face that ends in a whole plane can have very different values.", "The cut breaks 38.8 Ba–O (2.81 to 3.21 Å) and 6.5 Cu–O (2.38 Å) bonds per nm², for the two new faces together.", "The slab's two sides differ, so its energy and stress are their means, and any pair of numbers is in the order of the terminations.", "The slab is bare and stoichiometric. A learned potential (PET-OMat) chose its cut.", "The remaining notes are on the crystal's structure and ground state.", "r²SCAN can choose the wrong magnetic order, or give one to a crystal that really has none."], "caution": "Some of these results are doubtful; see the notes after them.", "values": {"mean_surface_energy_J_per_m2": null, "ionisation_energy_eV": null, "electron_affinity_eV": null}, "structure": {"cell": {"a": 5.564, "c": 7.543}, "sites": [["Ba", "2a", 0, 0, 0], ["La", "2a", 0, 0, 0.4951], ["Cu", "2b", 0.5, 0, 0.2656], ["B", "2b", 0.5, 0, 0.7666], ["O", "2b", 0.5, 0, 0.9502], ["O", "4c", 0.1541, 0.6541, 0.6791], ["O", "4c", 0.2519, 0.7519, 0.284]], "relaxed_in": "r²SCAN", "starting_structure": "a measured one from the Crystallography Open Database", "slab": {"atoms": 54, "thickness_A": 22.6, "surface_cell": {"a": 5.56, "b": 5.56, "gamma": 90.0}}}, "ground_state": {"method": "r²SCAN", "program": "dft", "energy_above_hull_meV_per_atom": 0, "magnetic_order": "antiferromagnetic"}, "notes_on_the_results": {"notes": ["As cut, the slab seems to have an electric field inside, from a polar cut or from charge that passes between its sides, and it wasn't relaxed. Another termination of this face needn't have one. Such a field tilts a slab's levels, and makes its energy depend on its thickness. So its figures are unreliable, and none is given as a value.", "The remaining notes are on the crystal's structure and ground state.", "Without a U, the gap in r²SCAN of a compound with moments on an open d shell can be several times too narrow."], "on_the_method": {"known_error": "None applies, since it gives no value."}}, "run_times": {"this_property": ["The learned potential PET-OMat, first guess at the structure, which DFT may not use (18 atoms): 11 s on 4 vCPUs (Intel Xeon).", "The learned potential PET-OMat, screening and relaxations of candidate slabs, 4 runs (at most 96 atoms): from 85 s (1 face) to 4.3 min (12 faces) on 16 vCPUs, summing to 9.8 min.", "r²SCAN single point, 24 runs (spin-polarised): from 25 s (18 atoms, 180 k-points) to 17 min (108 atoms, 40 k-points, cell with vacuum) on 16 vCPUs (AMD EPYC), summing to 1.8 h.", "r²SCAN single point, 2 runs (spin-polarised, cell with vacuum): 11 min (108 atoms, 40 k-points) and 13 min (90 atoms, 60 k-points) on 32 vCPUs (AMD EPYC).", "r²SCAN relaxation in a fixed cell, 9 runs (spin-polarised, cell with vacuum): from 86 s (36 atoms, 12 k-points, 7 steps) to 15 min (108 atoms, 21 k-points, 7 steps) on 16 vCPUs (AMD EPYC), summing to 49 min.", "HSE06 single point with band energies (18 atoms, 32 k-points, bands at 1 k-point, spin-polarised): 70 s on 16 vCPUs (AMD EPYC).", "r²SCAN single point with band energies, 2 runs (18 atoms, bands at 1 k-point, spin-polarised): 18 s (32 k-points) and 27 s (72 k-points) on 4 vCPUs (AMD EPYC).", "r²SCAN single point with band energies, 2 runs (spin-polarised, cell with vacuum): 3.3 min (54 atoms, 24 k-points, bands at 29 k-points) and 17 min (90 atoms, 60 k-points, bands at 22 k-points) on 16 vCPUs (AMD EPYC).", "HSE06 single point, unfinished (72 atoms, 8 k-points, spin-polarised, cell with vacuum): 5.0 h on 32 vCPUs (AMD EPYC).", "HSE06 single point, unfinished (54 atoms, 12 k-points, spin-polarised, cell with vacuum): 10 h on 16 vCPUs (AMD EPYC).", "HSE06 single point (36 atoms, 9 k-points, spin-polarised, cell with vacuum): 35 min on 16 vCPUs (AMD EPYC).", "Together these used 393 vCPU-hours.", "These runs were for 6 cuts of its faces together."]}}